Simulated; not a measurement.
{"formula": "LiBa3TaO6", "space_group": "R-3c", "property": "spin–orbit splittings at the band edges", "method": {"name": "r²SCAN with spin–orbit coupling", "program": "dft", "known_error": "In our tests on 11 semiconductors with no atom heavier than tellurium, r²SCAN's split-off energies were typically 5% under the measured ones (in Carrier and Wei, arXiv:cond-mat/0403409), while its gaps are usually too narrow, and its spin splittings have had only one test against measurement (Sakano et al., arXiv:1205.3005)."}, "notes": ["The bands, and so the gap, were made self-consistent with spin–orbit coupling, with no atom moved.", "The crystal has an inversion, which with time reversal keeps every level twofold, so no band's spins are split.", "Coordinates of k are in the reciprocal axes of the conventional cell.", "The remaining notes are on the crystal's structure and ground state.", "In a wide-gap oxide of Ti, V, Nb, Ta, Mo or W, the gap in r²SCAN is typically 0 to 15% below the measured edge of absorption, by our tests."], "values": {"r²SCAN_gap_without_the_coupling_eV": 3.86, "r²SCAN_gap_with_the_coupling_eV": 3.85, "valence_top_at": "near k = (0, 0.02, 0.79)", "conduction_bottom_at": "zone-boundary point k = (0.5, 0.5, 0)", "valence_spin_splitting_meV": 0, "valence_spin_splitting_coefficient_α_eV_Å": 0, "conduction_spin_splitting_meV": 0, "conduction_spin_splitting_coefficient_α_eV_Å": 0}, "structure": {"cell": {"a": 10.331, "c": 11.512}, "sites": [["Li", "6a", 0, 0, 0.25], ["Ba", "18e", 0.3517, 0, 0.25], ["Ta", "6b", 0, 0, 0], ["O", "36f", 0.0204, 0.1661, 0.3973]], "relaxed_in": "r²SCAN", "starting_structure": "a guess, made by putting other elements into another crystal's structure, and relaxing or resizing it with learned potentials"}, "ground_state": {"method": "r²SCAN", "program": "dft", "energy_above_hull_meV_per_atom": 0, "magnetic_order": "none"}, "notes_on_the_results": {"notes": ["Without the coupling, neither edge is a threefold level that lies clear of the other bands, so no split-off energy is given."]}, "run_times": {"this_property": ["r²SCAN+SOC single point with band energies (22 atoms, 32 k-points, with a search for the band edges over many further k-points): 23 s on 16 vCPUs (Intel Xeon)."]}}